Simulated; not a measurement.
{"material": "amorphous SiO₂/largely crystalline HfO₂ with an oxide layer of 75% Ba and 25% Yb", "family": "dipole layers between amorphous silica and largely crystalline hafnia", "design": {"dopant": "Yb", "codopant": "Ba", "share": 75}, "added_cations_1e14_per_cm2": {"Ba": 5.44, "Yb": 1.81}, "method": "Learned potentials made this structure. NEP89 quenched the two films, and PET-MAD relaxed them, and then, with every mass set to 25 u, melted the middle of the stack at 5000 K, held it at 3200 K for 4.5 ps, cooled it to 1400 K in 9 ps and then to 100 K, and relaxed it. r²SCAN in VASP at 420 eV (PAW, Γ point, dipole correction) then relaxed it for up to 12 steps, towards 0.12 eV/Å. Atoms tagged 0 stayed where the potentials put them, and those tagged 2 moved as one body. A threshold shift is the vacuum step of a blank, which is the same stack with a layer of HfO₂, less this stack's. The learned potential is poor for open 4f shells, so it melted Lu in place of Yb, and only the DFT relaxation tells the two apart. There Yb is trivalent, with its 4f electrons held in the core, so their levels are left out of the gap. Our DFT code has no PAW file of Eu, Gd or Yb with 4f in the core, so VASP calculated these cells. The undoped ones are our DFT code's.", "check_against_measurements": "This method missed its check: for six elements, differences between mean shifts were 0.32 V off, where 0.25 was allowed and predicting no change gives 0.44. That supports a large change's direction, and not its size. The other quantities are unchecked. No measured shift was compared for Ba. No measured shift was compared for Yb.", "limits": "There is no silicon channel, gate metal or fixed charge, and the layer was put at the interface by hand. The potentials have no explicit long-range electrostatics. PET-MAD's energies favour large dipoles more than r²SCAN's do, so it probably exaggerates differences between layers. The slab's free faces can set its gap. The melt's height is fixed by an assumed volume for each oxide, which the added thickness mostly repeats.", "note": "This is one small glass. Its step scatters from glass to glass by 0.6 to 1.2 V, depending on the layer, so only the mean of many is a prediction. A state's shares are of its weight inside VASP's PAW spheres, and another division would give other shares.", "zero_of_the_shifts": "The blank only adds HfO₂ to HfO₂, which should shift nothing, yet its vacuum step lies 0.26 ± 0.05 V from that of the stack with no layer, for an unknown cause. So the zero of these shifts is unsure by about that much, and those from the blank were mostly more negative than the measured ones.", "threshold_shift_of_all_cells_V": {"mean": -1.179, "standard_error": 0.086, "cells": 127, "mean_from_the_stack_with_no_layer": -0.911}, "r2SCAN": {"vacuum_step_hafnia_less_silica_eV": 0.151, "slab_gap_eV": 3.71, "highest_filled_state_shares": {"O": 0.91, "Si": 0.0, "Hf": 0.08, "Ba": 0.0, "Yb": 0.0}, "lowest_empty_state_shares": {"O": 0.57, "Si": 0.35, "Hf": 0.03, "Ba": 0.03, "Yb": 0.02}, "threshold_shift_V": -1.296, "largest_force_left_eV_per_angstrom": 0.09, "dopants": {"Ba": {"effective_coordination_number": 5.33, "oxygen_bond_angstrom": 2.708, "share_of_its_oxygens_on_Si": 0.38, "share_of_its_oxygens_on_Hf": 0.73}, "Yb": {"effective_coordination_number": 5.73, "oxygen_bond_angstrom": 2.222, "share_of_its_oxygens_on_Si": 0.4, "share_of_its_oxygens_on_Hf": 0.6}}, "Si_O_Si_bridges": 43, "oxygens_on_one_Si": 10, "O_O_bonds": 0}, "structure_from_the_learned_potentials": {"cell_angstrom": [10.5, 10.5, 30.0], "elements": "O O O O O O O O O Si O O Si Si O Si Si Si O O O O O O O Si O O O O O Si O O O O O O O O O O Si Si Si O Si O O O Si O O O Si Si O O Si Si Si O Si O Si Si O O Si O Si Si O Hf O O Hf Hf Hf O O Hf Hf O O O O Hf O O O O Hf Hf Hf Hf Hf O O O O Hf Hf O O O Hf O Hf O O O Hf Hf O O Hf O O Hf O Hf O O O Hf Hf O O O O O O Hf O O O O O O O O O O O Ba O O Ba Yb Ba Ba O Yb Ba Ba O O O O O", "tags": "01101110110101000101001000100111001000011100110111111101000100000100111121112212122111121122111111222112222212221121222222121221111122122212111111111111111111111", "positions_angstrom": [[2.528, 2.356, 8.002], [3.219, 10.347, 14.587], [0.952, 9.502, 10.117], [9.384, 2.866, 5.729], [1.507, 1.156, 12.806], [1.249, 3.78, 12.558], [1.636, 1.83, 15.46], [5.701, 1.542, 8.387], [4.751, 1.423, 10.554], [2.176, 8.405, 10.054], [9.777, 0.232, 5.998], [2.14, 7.4, 11.291], [1.121, 2.605, 8.776], [1.794, 0.648, 14.363], [4.651, 5.591, 5.459], [5.046, 5.304, 8.613], [5.757, 1.38, 6.774], [9.861, 9.466, 9.972], [10.267, 6.33, 7.814], [9.073, 0.094, 10.774], [6.161, 8.542, 8.116], [0.676, 4.146, 8.619], [4.844, 0.034, 12.503], [8.3, 8.687, 6.447], [2.06, 7.514, 8.6], [2.782, 2.344, 6.383], [5.945, 9.999, 14.616], [6.246, 7.569, 5.674], [6.214, 5.723, 7.581], [4.321, 8.23, 15.824], [9.511, 8.017, 10.658], [8.597, 6.676, 10.724], [2.756, 3.814, 5.695], [6.211, 10.37, 6.3], [7.319, 2.199, 10.459], [10.495, 1.789, 7.934], [9.468, 9.701, 8.453], [2.093, 6.323, 6.29], [4.251, 1.66, 6.161], [3.399, 9.528, 10.216], [1.167, 2.211, 10.349], [5.82, 9.186, 10.54], [6.706, 8.83, 6.62], [8.045, 3.649, 6.315], [4.52, 9.794, 15.426], [5.954, 2.12, 14.178], [3.29, 5.213, 6.278], [7.24, 7.034, 9.986], [0.631, 10.07, 14.735], [4.824, 6.657, 9.554], [6.027, 0.675, 13.468], [5.424, 3.966, 9.573], [7.434, 0.699, 12.626], [8.24, 7.632, 14.324], [1.117, 7.121, 7.328], [8.338, 1.354, 11.463], [1.428, 1.684, 5.734], [7.371, 4.934, 5.487], [9.78, 4.975, 8.58], [0.765, 2.384, 11.958], [6.162, 5.963, 5.976], [6.855, 2.518, 6.339], [9.676, 9.382, 6.882], [8.59, 4.231, 7.755], [10.389, 1.69, 6.302], [5.96, 7.9, 9.565], [3.717, 4.89, 7.808], [0.492, 8.458, 6.637], [4.65, 10.301, 10.921], [9.276, 5.384, 10.04], [5.833, 2.345, 9.762], [7.769, 6.152, 13.743], [3.397, 9.13, 24.541], [6.489, 4.974, 17.776], [9.745, 2.906, 16.685], [7.084, 3.049, 17.132], [1.648, 2.729, 24.111], [1.649, 7.978, 24.108], [9.001, 2.945, 18.61], [6.9, 6.689, 24.477], [4.891, 4.856, 16.491], [3.397, 5.314, 23.01], [5.148, 7.977, 24.109], [2.785, 2.654, 19.777], [0.185, 2.82, 19.728], [2.964, 10.205, 20.761], [5.807, 6.626, 18.739], [10.402, 0.064, 23.01], [0.992, 0.419, 18.403], [7.097, 6.336, 16.377], [10.396, 3.88, 24.534], [5.147, 9.444, 22.721], [1.521, 1.164, 20.151], [6.066, 2.048, 20.426], [4.996, 5.826, 20.326], [4.911, 6.364, 15.236], [6.939, 0.541, 17.047], [3.202, 5.966, 14.403], [10.399, 6.69, 24.477], [3.4, 1.44, 24.483], [1.649, 4.193, 22.719], [8.567, 7.72, 16.293], [2.133, 8.313, 20.881], [8.651, 9.448, 22.717], [1.651, 1.467, 22.529], [8.652, 6.719, 22.523], [8.648, 2.727, 24.104], [10.399, 9.131, 24.535], [9.74, 9.604, 19.145], [6.896, 3.878, 24.53], [5.145, 1.465, 22.523], [6.9, 1.438, 24.474], [8.701, 6.226, 20.295], [1.616, 4.36, 19.897], [5.148, 6.716, 22.525], [8.708, 0.829, 18.328], [5.147, 2.728, 24.104], [8.648, 4.196, 22.716], [8.654, 1.468, 22.521], [10.398, 5.313, 23.009], [1.651, 6.715, 22.526], [6.899, 0.062, 23.008], [10.499, 10.456, 20.877], [3.398, 3.881, 24.536], [9.928, 9.087, 17.202], [6.898, 5.313, 23.009], [3.398, 0.063, 23.014], [10.487, 5.448, 20.82], [5.31, 4.082, 19.33], [0.828, 8.214, 19.498], [8.538, 8.067, 19.65], [3.193, 5.153, 20.942], [1.651, 9.442, 22.717], [8.65, 7.98, 24.105], [7.257, 9.15, 17.187], [3.398, 6.688, 24.481], [10.399, 1.439, 24.48], [5.146, 4.195, 22.714], [5.784, 1.228, 18.703], [6.899, 9.129, 24.534], [6.765, 0.273, 20.96], [7.733, 2.879, 20.131], [1.8, 5.014, 18.124], [8.429, 6.278, 12.243], [9.586, 2.244, 12.041], [3.763, 2.609, 17.332], [6.925, 5.598, 20.964], [8.496, 5.052, 18.631], [0.725, 4.435, 15.26], [7.76, 2.945, 15.143], [5.617, 9.142, 19.43], [1.804, 7.554, 17.199], [8.438, 4.807, 14.342], [10.303, 0.758, 16.474], [0.315, 7.998, 13.31], [3.316, 5.227, 11.996], [4.796, 0.208, 16.721], [6.133, 6.067, 13.661], [10.327, 6.836, 15.826], [8.267, 0.932, 15.594], [3.688, 7.535, 20.082]]}, "structure_after_r2SCAN": {"cell_angstrom": [10.5, 10.5, 30.0], "elements": "O O O O O O O O O Si O O Si Si O Si Si Si O O O O O O O Si O O O O O Si O O O O O O O O O O Si Si Si O Si O O O Si O O O Si Si O O Si Si Si O Si O Si Si O O Si O Si Si O Hf O O Hf Hf Hf O O Hf Hf O O O O Hf O O O O Hf Hf Hf Hf Hf O O O O Hf Hf O O O Hf O Hf O O O Hf Hf O O Hf O O Hf O Hf O O O Hf Hf O O O O O O Hf O O O O O O O O O O O Ba O O Ba Yb Ba Ba O Yb Ba Ba O O O O O", "tags": "01101110110101000101001000100111001000011100110111111101000100000100111121112212122111121122111111222112222212221121222222121221111122122212111111111111111111111", "positions_angstrom": [[2.528, 2.356, 8.002], [2.877, 10.225, 14.437], [0.884, 9.494, 10.124], [9.384, 2.866, 5.729], [1.301, 1.129, 12.757], [1.031, 3.779, 12.54], [1.262, 1.683, 15.425], [5.701, 1.542, 8.387], [4.668, 1.374, 10.53], [2.096, 8.385, 10.068], [9.777, 0.232, 5.998], [2.008, 7.371, 11.291], [1.121, 2.605, 8.776], [1.459, 0.544, 14.289], [4.651, 5.591, 5.459], [5.046, 5.304, 8.613], [5.757, 1.38, 6.774], [9.792, 9.442, 9.995], [10.267, 6.33, 7.814], [8.927, 0.032, 10.77], [6.161, 8.542, 8.116], [0.676, 4.146, 8.619], [4.698, -0.052, 12.495], [8.3, 8.687, 6.447], [2.06, 7.514, 8.6], [2.782, 2.344, 6.383], [5.625, 10.021, 14.697], [6.246, 7.569, 5.674], [6.214, 5.723, 7.581], [3.959, 8.084, 15.621], [9.456, 7.98, 10.663], [8.528, 6.648, 10.716], [2.756, 3.814, 5.695], [6.211, 10.37, 6.3], [7.216, 2.163, 10.499], [10.495, 1.789, 7.934], [9.468, 9.701, 8.453], [2.093, 6.323, 6.29], [4.251, 1.66, 6.161], [3.334, 9.477, 10.195], [1.099, 2.217, 10.343], [5.756, 9.162, 10.539], [6.706, 8.83, 6.62], [8.045, 3.649, 6.315], [4.121, 9.667, 15.336], [5.687, 2.1, 14.095], [3.29, 5.213, 6.278], [7.208, 7.01, 9.917], [0.269, 9.977, 14.6], [4.79, 6.656, 9.534], [5.836, 0.629, 13.48], [5.386, 3.95, 9.563], [7.259, 0.629, 12.64], [7.886, 7.536, 14.328], [1.117, 7.121, 7.328], [8.197, 1.277, 11.494], [1.428, 1.684, 5.734], [7.371, 4.934, 5.487], [9.78, 4.975, 8.58], [0.6, 2.373, 11.935], [6.162, 5.963, 5.976], [6.855, 2.518, 6.339], [9.676, 9.382, 6.882], [8.59, 4.231, 7.755], [10.389, 1.69, 6.302], [5.925, 7.891, 9.556], [3.717, 4.89, 7.808], [0.492, 8.458, 6.637], [4.563, 10.256, 10.91], [9.259, 5.376, 10.039], [5.76, 2.323, 9.777], [7.457, 6.082, 13.664], [2.731, 9.041, 24.394], [5.918, 4.869, 17.688], [9.275, 2.803, 16.575], [6.622, 2.973, 17.068], [0.982, 2.641, 23.963], [0.983, 7.89, 23.961], [8.399, 2.831, 18.482], [6.234, 6.6, 24.33], [4.415, 4.696, 16.324], [2.731, 5.226, 22.863], [4.482, 7.889, 23.962], [2.167, 2.548, 19.71], [-0.421, 2.717, 19.604], [2.322, 10.107, 20.644], [5.12, 6.503, 18.568], [9.736, -0.024, 22.863], [0.427, 0.309, 18.302], [6.578, 6.216, 16.278], [9.73, 3.791, 24.387], [4.481, 9.356, 22.574], [0.883, 1.072, 20.055], [5.486, 1.948, 20.283], [4.345, 5.72, 20.177], [4.565, 6.226, 15.098], [6.448, 0.395, 16.894], [2.848, 5.896, 14.242], [9.733, 6.602, 24.33], [2.733, 1.351, 24.336], [0.983, 4.105, 22.572], [8.134, 7.554, 16.293], [1.504, 8.214, 20.778], [7.984, 9.36, 22.57], [0.984, 1.378, 22.382], [7.985, 6.631, 22.376], [7.982, 2.639, 23.956], [9.733, 9.043, 24.388], [9.147, 9.507, 19.0], [6.229, 3.789, 24.383], [4.479, 1.377, 22.376], [6.233, 1.35, 24.327], [8.073, 6.115, 20.19], [0.993, 4.237, 19.798], [4.482, 6.628, 22.378], [8.17, 0.731, 18.19], [4.48, 2.64, 23.957], [7.982, 4.108, 22.568], [7.988, 1.38, 22.374], [9.732, 5.225, 22.861], [0.985, 6.627, 22.378], [6.232, -0.027, 22.861], [9.84, 10.366, 20.731], [2.732, 3.792, 24.389], [9.443, 9.012, 17.057], [6.231, 5.225, 22.861], [2.732, -0.026, 22.867], [9.855, 5.345, 20.689], [4.716, 3.967, 19.211], [0.222, 8.123, 19.396], [7.992, 7.913, 19.44], [2.548, 5.071, 20.808], [0.985, 9.354, 22.57], [7.984, 7.892, 23.958], [6.798, 9.028, 17.124], [2.732, 6.6, 24.333], [9.732, 1.35, 24.333], [4.48, 4.106, 22.567], [5.285, 1.155, 18.545], [6.233, 9.041, 24.387], [6.117, 0.162, 20.818], [7.15, 2.78, 20.003], [1.27, 4.892, 18.037], [8.247, 6.268, 12.221], [9.438, 2.191, 12.015], [3.248, 2.463, 17.301], [6.266, 5.537, 20.817], [7.899, 4.947, 18.534], [0.407, 4.317, 15.29], [7.453, 2.908, 15.151], [4.991, 9.053, 19.266], [1.388, 7.453, 17.232], [8.116, 4.738, 14.263], [9.855, 0.629, 16.354], [0.153, 7.762, 13.4], [3.11, 5.15, 11.898], [4.266, -0.002, 16.701], [5.82, 5.987, 13.516], [9.893, 6.657, 15.905], [7.833, 0.837, 15.502], [3.024, 7.439, 19.913]]}, "run_times": ["melt and quench of 2 cells with the learned potential PET-MAD, 64 runs (161 atoms): 2,278 to 5,481 s each on 4 vCPUs (AMD EPYC, Intel Xeon).", "r²SCAN relaxation in VASP, 127 runs (161 atoms): 1,347 to 9,140 s each on 16 vCPUs (AMD EPYC, Intel Xeon).", "HSE06 single point in VASP, 4 runs (161 atoms): 1,898 to 2,344 s each on 16 vCPUs (AMD EPYC)."]}